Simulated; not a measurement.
{"formula": "MnPaP2N6", "space_group": "C2/c", "property": "electric field gradients and quadrupole couplings", "method": {"name": "r²SCAN", "program": "dft", "known_error": "In our tests on 74 crystals, none a known magnet or with a U, 83 quadrupole couplings lay typically 10% from the measured ones, but small ones can be far off, and in four salts with nearly degenerate d orbitals Fe's Mössbauer splittings were mostly 1.6 to 3 times too large."}, "notes": ["The gradients are for atoms at rest. Vzz is the tensor's principal value of largest size. A coupling is the size of eQVzz/h, for the isotope's tabulated quadrupole moment Q (Stone, IAEA, INDC(NDS)-0833, 2021). A site's number counts its element's sites in the structure's order.", "Spin–orbit coupling is left out, which can move the gradients at and beside Pa. In our tests it moved some heavy elements' by next to nothing, and Bi's in Bi₂Se₃ by over half.", "The gradients are those of the magnetic state, whose order, uneven filling of the orbitals or slight distortion can give a site a gradient or an asymmetry that the structure's symmetry forbids. Where it makes a site's atoms differ, the largest is given. An NQR line leaves out the hyperfine field of that order, which would split it.", "The remaining notes are on the crystal's structure and ground state.", "Few compounds of Pa have been made, so a missing competing phase is likelier than usual.", "r²SCAN can choose the wrong magnetic order, or give one to a crystal that really has none."], "caution": "Some of these results are doubtful; see the notes after them.", "values": {"sites": {"Mn": {"Vzz_1e21_V_per_m2": 2.62, "asymmetry": 0.33, "Vzz_axis": "towards a neighbouring N", "isotope": "55Mn", "quadrupole_coupling_size_MHz": 20.9, "highest_NQR_line_MHz": 6.15}, "Pa": {"Vzz_1e21_V_per_m2": null}, "P": {"Vzz_1e21_V_per_m2": -3.79, "asymmetry": 0.46}, "N1": {"Vzz_1e21_V_per_m2": 3.28, "asymmetry": 0.57, "isotope": "14N", "quadrupole_coupling_size_MHz": 1.62, "highest_NQR_line_MHz": 1.45}, "N2": {"Vzz_1e21_V_per_m2": 3.08, "asymmetry": 0.29, "isotope": "14N", "quadrupole_coupling_size_MHz": 1.52, "highest_NQR_line_MHz": 1.26}, "N3": {"Vzz_1e21_V_per_m2": 5.05, "asymmetry": 0.4, "isotope": "14N", "quadrupole_coupling_size_MHz": 2.49, "highest_NQR_line_MHz": 2.12}}}, "structure": {"cell": {"a": 9.848, "b": 8.957, "c": 5.188, "beta": 107.22}, "sites": [["Mn", "4e", 0, 0.092, 0.25], ["Pa", "4e", 0, 0.6947, 0.25], ["P", "8f", 0.2133, 0.4095, 0.2796], ["N", "8f", 0.1147, 0.0956, 0.6297], ["N", "8f", 0.132, 0.258, 0.1562], ["N", "8f", 0.1498, 0.47, 0.5225]], "relaxed_in": "r²SCAN", "starting_structure": "a calculated one from the Alexandria database"}, "ground_state": {"method": "r²SCAN", "program": "dft", "energy_above_hull_meV_per_atom": 0, "magnetic_order": "antiferromagnetic"}, "notes_on_the_results": {"notes": ["In 10²¹ V/m², Vzz comes out as −48.9 (asymmetry 1.00) at Pa. That isn't given as a value, since the f shell may be partly filled, and this calculation can't be relied on for which of its orbitals are filled.", "By Löwdin's projections, Mn's d orbitals hold 5.17 electrons, and dxy + dx²−y² − (dxz + dyz)/2 − dz² is +0.34, with z along the axis of Vzz. These counts move charge from anions to cations, so they compare only between sites with like neighbours, and to about 0.03 electron. A positive imbalance makes Vzz more positive, but uneven p orbitals, which aren't counted, often outweigh it.", "Where the asymmetry is near 1, Vzz's sign and axis say little.", "The remaining notes are on the crystal's structure and ground state.", "Without a U, the gap in r²SCAN of a compound with moments on an open d shell can be several times too narrow."]}, "run_times": {"this_property": ["r²SCAN single point with electric field gradients (20 atoms, 168 k-points, spin-polarised): 53 s on 16 vCPUs (Intel Xeon).", "r²SCAN single point (20 atoms, 168 k-points, spin-polarised): 47 s on 16 vCPUs (Intel Xeon).", "Together these used 27 vCPU-minutes."]}}